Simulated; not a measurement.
{"formula": "Ca2Ag2F7", "space_group": "C2/m", "property": "Bader charges", "method": {"name": "r²SCAN, with Bader's analysis of the density", "program": "our DFT code", "known_error": "In our tests on over 100 crystals, our DFT code's and VASP's mean charges of an element differed by 0.01 e in the median, and by about 0.3 e at most, in perchlorates, where our DFT code's match a calculation with all the electrons."}, "notes": ["Sites are numbered by element in the order of the structure's list, and are given only where an element's atoms differ by 0.05 e or more.", "A Bader charge is not an oxidation state: in a salt it's usually smaller, and in an alloy it also counts how the atoms share the space.", "Our own script averages the atoms' charges, and gives any maximum of the density on a bond between two like atoms of a non-metal or metalloid to those atoms.", "Electrons between the atoms, as in an electride, count as an atom's unless the density has a maximum there.", "The remaining notes are on the crystal's structure and ground state.", "Without a U, r²SCAN can turn an insulating oxide or halide with moments into a metal.", "r²SCAN can give a metal moments that are too large, or that the real one lacks, and can choose the wrong order."], "caution": "The crystal's structure or ground state is in some doubt; see the notes after the results.", "values": {"mean_charges_e": {"Ag": 1.03, "Ca": 1.68, "F": -0.77}, "charges_of_unlike_sites_e": {"F1": -0.84, "F2": -0.79, "F3": -0.75}, "mean_basin_volumes_Å3": {"Ag": 19.4, "Ca": 11.5, "F": 14.5}}, "structure": {"cell": {"a": 8.106, "b": 7.384, "c": 5.498, "beta": 96.14}, "sites": [["Ag", "4g", 0, 0.2412, 0], ["Ca", "4i", 0.274, 0, 0.5033], ["F", "2c", 0, 0, 0.5], ["F", "4i", 0.4788, 0, 0.254], ["F", "8j", 0.2221, 0.2449, 0.2431]], "relaxed_in": "r²SCAN", "starting_structure": "a calculated one from the Alexandria database"}, "ground_state": {"method": "r²SCAN", "program": "our DFT code", "energy_above_hull_meV_per_atom": 107, "magnetic_order": "ferromagnetic", "kind_of_order_is_decided_in_this_method": false}, "notes_on_the_results": {"notes": ["The remaining notes are on the crystal's structure and ground state.", "The magnetic order is undecided, since the lowest states are too close to rank with confidence."]}, "run_times": {"this_property": ["Our DFT code, r²SCAN single point with Bader charges (11 atoms, 576 k-points, spin-polarised): 26 s on 16 vCPUs (AMD EPYC)."]}}